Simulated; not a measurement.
{"formula": "Pd8SnAs2", "space_group": "C2/m", "property": "relaxed structure and formation energy", "method": {"name": "r²SCAN", "program": "dft", "known_error": "On alloys and other crystals with few anions or none in our tests, it missed measured formation enthalpies by 0.05 eV per atom and volumes by 1.5% on average. Its competing phases and elements may have used any of our builds. Put on one zero, their energies agreed within 0.13 meV per atom in nine of ten, but about one magnetic run in fifty ended in another state."}, "notes": ["The values with spin–orbit coupling rest on a further run, with no atom moved. All the others leave it out.", "The hull is built from a list of measured and predicted phases of these elements, in the same method. Most of those were relaxed by a learned potential and then loosely by DFT, which in a few left the potential's cell as it was.", "In our tests the cohesive energies of 22 transition metals missed by 0.4 eV per atom on average, and a compound carries its elements' errors in proportion.", "The states at the Fermi level are averaged over about 0.1 eV.", "A label such as Pd1 counts that element's sites, in the structure's order.", "r²SCAN puts grey tin, the reference for Sn, about 0.1 eV per atom too far below white tin, the metal (against the real difference in Mehl et al., arXiv:2010.07168). So a metal's formation energy can be about 0.1 eV too high for each Sn atom, as our fit to measured intermetallics also finds, with a wide scatter. That changes its energy above the hull only where elemental Sn is a competing phase."], "values": {"formation_energy_eV_per_atom": -0.414, "energy_above_hull_meV_per_atom": 26, "cohesive_energy_eV_per_atom": 4.21, "band_gap_eV": 0.0, "states_at_fermi_level_per_eV_per_atom": 0.38, "unenhanced_sommerfeld_coefficient_mJ_per_K2_per_mol_of_atoms": 0.89, "density_g_per_cm3": 10.72, "volume_Å3_per_atom": 15.77, "magnetic_order": "none", "formation_energy_with_spin_orbit_eV_per_atom": -0.408, "band_gap_with_spin_orbit_eV": 0.0, "states_at_fermi_level_with_spin_orbit_per_eV_per_atom": 0.38, "dimensions_of_bonding": 3, "is_polar": false, "nearest_neighbours_Å": {"Pd–As": 2.42, "Pd–Sn": 2.7}, "neighbours": {"Pd1": "2 As at 2.50 Å (109° apart), 9 Pd at 2.76 to 3.10 Å and 1 Sn at 2.77 Å", "Pd2": "3 As (1 at 2.42 and 2 at 2.72 Å), 1 Sn at 2.71 Å and 8 Pd (5 at 2.83, 2 at 2.91 and 1 at 3.00 Å)", "Pd3": "3 As (1 at 2.49 and 2 at 2.76 Å), 8 Pd at 2.88 to 3.18 Å and 2 Sn at 3.25 Å", "Pd4": "1 As at 2.46 Å, 2 Sn at 2.70 Å and 9 Pd at 2.76 to 3.18 Å [1 more As at 3.31 Å]", "Sn": "12 Pd (8 at 2.70 to 2.77 and 4 at 3.25 Å) [distorted cuboctahedron]", "As": "9 Pd at 2.42 to 2.76 Å"}, "lowest_mixture_of_other_formulas": [{"formula": "Pd5SnAs", "space_group": "P4/mmm", "share_of_atoms": 0.636, "formation_energy_eV_per_atom": -0.48, "structure_is_by_analogy": true}, {"formula": "Pd3As", "space_group": "I-4", "share_of_atoms": 0.364, "formation_energy_eV_per_atom": -0.368, "structure_is_from": "the Materials Project"}], "energy_above_that_mixture_meV_per_atom": 26}, "structure": {"cell": {"a": 14.554, "b": 4.063, "c": 6.379, "beta": 113.12}, "sites": [["Pd", "4i", 0.0946, 0, 0.4708], ["Pd", "4i", 0.1771, 0, 0.9533], ["Pd", "4i", 0.3193, 0, 0.7165], ["Pd", "4i", 0.4663, 0, 0.2397], ["Sn", "2a", 0, 0, 0], ["As", "4i", 0.3148, 0, 0.3223]], "relaxed_in": "r²SCAN", "before_relaxation": {"source": "a guess, made by putting other elements into a known structure and scaling its cell", "space_group": "C2/m", "cell": {"a": 14.599, "b": 4.155, "c": 6.216, "beta": 111.68}, "sites": [["Pd", "4i", 0.0901, 0, 0.4549], ["Pd", "4i", 0.1727, 0, 0.9596], ["Pd", "4i", 0.3078, 0, 0.7021], ["Pd", "4i", 0.4691, 0, 0.2004], ["Sn", "2a", 0, 0, 0], ["As", "4i", 0.3226, 0, 0.3184]]}}, "notes_on_the_results": {"notes": ["DFT reaches this structure both by itself and after a learned potential has taken the relaxation's first steps. No distortion of lower symmetry was looked for, except any that an order of spins or orbitals brings, so the crystal may be unstable against one.", "Through its 2 As, Pd1 shares edges with 2 Pd, and corners with 12 Pd (Pd–As–Pd 71 to 149°). Through their 3 As, Pd2 and Pd3 each share edges with 4 Pd, and corners with 16 Pd (Pd–As–Pd 66 to 149°). Through its 1 As, Pd4 shares corners with 8 Pd (Pd–As–Pd 66 to 130°). That count leaves out Sn.", "The formation energy is relative to fcc Pd (ferromagnetic in r²SCAN, unlike the real metal; the moments lower that metal by about 10 meV per Pd atom), grey Sn and black As (not its usual form).", "Another structure of this formula, one from Alexandria in space group P-1, lies 6 meV per atom below the crystal. That structure has a formation energy of −0.420 eV per atom and 15.8 Å³ per atom, and is listed with 11 atoms in its primitive cell. On its own mesh of k-points, that structure's gap is zero in r²SCAN.", "No lower state came from starting with parallel spins."]}, "run_times": {"relaxation_and_ground_state": ["The learned potential PET-MAD, first guess at the structure, which DFT may not use (11 atoms): 14 s on 4 vCPUs (AMD EPYC).", "r²SCAN single point, 3 runs (11 atoms): from 20 s (192 k-points, light settings) to 27 s (60 k-points, spin-polarised) on 4 vCPUs (Intel Xeon), summing to 73 s.", "r²SCAN single point, 3 runs (11 atoms): from 13 s (512 k-points) to 16 s (192 k-points, spin-polarised, light settings) on 16 vCPUs (Intel Xeon), summing to 45 s.", "r²SCAN relaxation, 3 runs (11 atoms): from 5 s (96 k-points, 6 steps) to 13 s (512 k-points, 5 steps) on 16 vCPUs (AMD EPYC), summing to 27 s.", "r²SCAN single point with band energies (11 atoms, 240 k-points, bands at 372 k-points): 23 s on 16 vCPUs (Intel Xeon).", "r²SCAN single point with density of states (11 atoms, 135 k-points, 1,080-point k-mesh for the density of states): 7 s on 16 vCPUs (AMD EPYC).", "r²SCAN+SOC single point with density of states (11 atoms, 135 k-points, 1,080-point k-mesh for the density of states): 69 s on 16 vCPUs (Intel Xeon).", "Together these used 51 vCPU-minutes."]}}